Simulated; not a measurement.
{"formula": "WMoO4", "space_group": "Cmmm", "property": "quasiparticle band gap", "method": {"name": "G₀W₀ from r²SCAN+U, without phonons or spin–orbit coupling", "program": "VASP 6.6.1", "known_error": "We have no test of this start against measurement, and in our tests on 16 magnetic insulators of 3d metals, G₀W₀ from r²SCAN missed the measured gap, mostly an optical one, by 0.35 eV on average and by 1.1 at worst, and was usually too narrow, but in one more, which r²SCAN leaves nearly without a gap, it was 2.3 eV too narrow."}, "notes": ["The remaining notes are on the crystal's structure and ground state.", "The gap in r²SCAN+U may be too narrow, but a U on Mo or W can also open a gap in a crystal that is really a metal.", "The magnetic orders were compared without spin–orbit coupling, which is strong on W, and can change which is lowest.", "r²SCAN+U can choose the wrong magnetic order, or give one to a crystal that really has none."], "caution": "The crystal's structure or ground state is in some doubt; see the notes after the results.", "values": {"band_gap_eV": null}, "structure": {"cell": {"a": 6.56, "b": 6.687, "c": 3.222}, "sites": [["W", "2a", 0, 0, 0], ["Mo", "2c", 0.5, 0, 0.5], ["O", "4g", 0.2915, 0, 0], ["O", "4j", 0, 0.1844, 0.5]], "relaxed_in": "r²SCAN+U (U = 3 eV on W and 2.7 eV on Mo)", "starting_structure": "a calculated one from the Alexandria database"}, "ground_state": {"method": "r²SCAN+U", "program": "our DFT code", "energy_above_hull_meV_per_atom": 0, "band_gap_eV": 0.43, "band_gap_with_spin_orbit_eV": 0.42, "magnetic_order": "ferromagnetic"}, "notes_on_the_results": {"notes": ["G₀W₀ gives no result, since VASP's run in r²SCAN+U ended with no gap, and so would screen the crystal as a metal. The ground state has a gap, so that run probably settled in another state.", "The remaining notes are on the crystal's structure and ground state.", "The gap depends on the magnetic order: on the k-points of the final runs in r²SCAN+U, an order with opposed spins at +17.7 meV per W or Mo atom has a gap about 1.1 eV wider than the given order's.", "A U works against bonds between atoms of Mo or W, and favours moments in their place: in our tests with r²SCAN, it removed the pairs of MoO₂'s measured structure, and took the real La₂Mo₂O₇ from 9 to 67 meV per atom above the hull. Here such atoms have moments and lie near enough to bond, so those moments, the structure and any gap may be false, and the crystal may seem more stable than it is."]}, "run_times": {"this_property": ["VASP, ground state for G₀W₀, unfinished (6 atoms, 8 k-points): 80 s on 16 vCPUs (AMD EPYC)."]}}